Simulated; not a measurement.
{"formula": "Mn5Te8", "space_group": "P-3m1", "property": "magnetic ground state among collinear orders", "method": {"name": "r²SCAN+rVV10", "program": "dft", "known_error": "On metals of V to Ni other than oxides and halides in our tests, it told rightly whether a magnet has a net moment or is an antiferromagnet in 82 of 96, made strong magnets' net moments 14% too large on average, and gave moments to 13 of 22 that have no magnetic order. Its competing phases and elements may have used any of our builds. Put on one zero, their energies agreed within 0.13 meV per atom in nine of ten, but about one magnetic run in fifty ended in another state."}, "notes": ["The moments are spins alone, and a site's is that within a sphere whose radius is about 0.4 of its atom's shortest bond.", "A label such as Mn1 counts that element's sites, in the structure's order.", "The values with spin–orbit coupling rest on a further run, with no atom moved and the spins started along c. All the others leave it out.", "The polarisation is averaged over about 0.1 eV.", "Moments that are too large can reverse the polarisation's sign, as they do in iron.", "In our tests, without rVV10, r²SCAN made most magnetic metals' net moments too large, a few by over half. A weak moment can be several times too large, and even a large one may not be real.", "r²SCAN's large moments on Mn made several metals' volumes over 5% too large in our tests."], "caution": "Some of these results are doubtful; see the notes after them.", "values": {"magnetic_order": "ferromagnetic", "kind_of_order_is_decided_in_this_method": true, "net_moment_μB_per_formula_unit": 19.02, "magnetisation_T": 0.65, "site_moments_μB": {"Mn1": 4.0, "Mn2": 4.04, "Mn3": 3.98, "Te1": -0.18, "Te2": -0.15}, "spin_polarisation_at_fermi_level_percent": 90, "with_spin_orbit": {"sizes_of_spin_moments_μB": {"Mn": 4.0, "Te": 0.14}, "net_spin_moment_μB_per_formula_unit": 19.22}, "without_it_on_the_same_k_points": {"sizes_of_spin_moments_μB": {"Mn": 4.0, "Te": 0.15}, "net_spin_moment_μB_per_formula_unit": 19.07}, "list_of_orders": [{"order": "parallel spins", "energy_meV_per_magnetic_atom": 0}, {"order": "spins opposed in all of the Mn1–Mn2 pairs at 3.05 Å, all of the Mn1–Mn3 pairs at 4.00 Å and none of the Mn2–Mn3 pairs at 5.03 Å", "energy_meV_per_magnetic_atom": 37}, {"order": "spins opposed in all of the Mn1–Mn2 pairs at 3.05 Å, none of the Mn1–Mn3 pairs at 4.00 Å and all of the Mn2–Mn3 pairs at 5.03 Å", "energy_meV_per_magnetic_atom": 51}]}, "structure": {"cell": {"a": 8.007, "c": 6.098}, "sites": [["Mn", "1a", 0, 0, 0], ["Mn", "1b", 0, 0, 0.5], ["Mn", "3e", 0.5, 0, 0], ["Te", "2d", "1/3", "2/3", 0.2393], ["Te", "6i", 0.1685, 0.8315, 0.7451]], "relaxed_in": "r²SCAN+rVV10", "starting_structure": "a calculated one, made by putting other elements into a structure from the Materials Project or the Crystallography Open Database and relaxing it with the learned potential PET-OMat"}, "ground_state": {"method": "r²SCAN+rVV10", "program": "dft", "energy_above_hull_meV_per_atom": 16}, "notes_on_the_results": {"notes": ["By their coarse meshes of k-points, the list's energies can be several meV off.", "Another structure of this formula, one built by analogy with a form of V₅Te₈, in space group C2/m, lies 6 meV per atom below the crystal.", "This is the lowest state found from ten collinear starts. The list's distances and energies, per Mn, are from rougher runs with fewer k-points, on the structure relaxed from parallel spins. With the two compared states relaxed and with the full k-points, the best other state lies 34 meV per Mn higher. The list leaves out further states, from +81 up.", "The Mn ions lie on a symmetry axis and, by a rough count from the net moment, may have their d level partly filled, and no run started from a Jahn–Teller distortion that alternates from ion to ion. So r²SCAN+rVV10 could have missed a gap that needs such a distortion, or an order of the orbitals or charges."]}}